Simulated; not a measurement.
{"formula": "Sr2Mg3In2", "space_group": "C2/m", "property": "magnetic ground state among collinear orders", "method": {"name": "r²SCAN", "program": "dft", "known_error": "On metals with no moment on V to Ni or in an f shell in our tests, it told rightly whether a magnet has a net moment or is an antiferromagnet in 4 of 7, gave moments to 7 of 18 that have no magnetic order, and made weak magnets' moments several times too large. Its competing phases and elements may have used any of our builds. Put on one zero, their energies agreed within 0.13 meV per atom in nine of ten, but about one magnetic run in fifty ended in another state."}, "notes": ["The moments are spins alone, and a site's is that within a sphere whose radius is about 0.4 of its atom's shortest bond.", "A label such as Mg1 counts that element's sites, in the structure's order.", "The polarisation is averaged over about 0.1 eV."], "caution": "Some of these results are doubtful; see the notes after them.", "values": {"magnetic_order": "ferromagnetic", "kind_of_order_is_decided_in_this_method": false, "net_moment_μB_per_formula_unit": 0.26, "magnetisation_T": 0.015, "site_moments_μB": {"Mg1": 0.04}, "spin_polarisation_at_fermi_level_percent": 3, "list_of_orders": [{"order": "parallel spins", "energy_meV_per_magnetic_atom": 0}, {"order": "no moments", "energy_meV_per_magnetic_atom": 2.6}]}, "structure": {"cell": {"a": 11.967, "b": 4.898, "c": 7.749, "beta": 113.6}, "sites": [["Sr", "4i", 0.3514, 0, 0.2268], ["Mg", "2a", 0, 0, 0], ["Mg", "4i", 0.1159, 0, 0.4309], ["In", "4i", 0.3578, 0, 0.7734]], "relaxed_in": "r²SCAN", "starting_structure": "a calculated one from the Alexandria database"}, "ground_state": {"method": "r²SCAN", "program": "dft", "energy_above_hull_meV_per_atom": 49}, "notes_on_the_results": {"notes": ["By their coarse meshes of k-points, the list's energies can be several meV off.", "The magnetic order is undecided, since no order with opposed spins was tried. The values are for parallel spins. DFT often gives a metal weak moments that the real one lacks, so this one's may not be real.", "This is the lowest state found from two collinear starts. The list's distances and energies, per magnetic atom, are from rougher runs with fewer k-points, on the structure relaxed from parallel spins. With the two compared states relaxed and with the full k-points, the best other state lies 2.4 meV per magnetic atom higher. The atoms that count as magnetic here are all of the Sr and 1/3 of the Mg."]}}